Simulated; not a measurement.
{"formula": "LuNiSi2", "space_group": "Cmcm", "property": "plasma frequency and Fermi velocity", "method": {"name": "r²SCAN", "program": "The DFT code and BoltzTraP2 26.3.1", "known_error": "In our tests on 28 metals, its plasma frequencies missed the measured ones by 13% in the median and were mostly too high, most of all in the magnets Fe and FeSn, at 1.7 and 2.6 times the measured."}, "notes": ["BoltzTraP2 interpolated the bands from 735 irreducible k-points. The sums over the Fermi surface are at 300 K, without spin–orbit coupling. The plasma frequency is Drude's, unscreened. All electrons are taken to have one mean free path λ, which isn't calculated. Correlations that make electrons heavier are left out."], "caution": "The crystal's structure or ground state is in some doubt; see the notes after the results.", "values": {"plasma_frequency_eV": 4.87, "rms_fermi_velocity_1e5_m_per_s": 6.63, "resistivity_times_mean_free_path_1e-16_ohm_m2": 14.6, "lowest_plasma_frequency_eV": 3.97, "highest_plasma_frequency_eV": 5.3, "resistivity_times_mean_free_path_along_best_axis_1e-16_ohm_m2": 12.4, "resistivity_times_mean_free_path_along_worst_axis_1e-16_ohm_m2": 20.5}, "structure": {"cell": {"a": 3.861, "b": 16.457, "c": 3.881}, "sites": [["Lu", "4c", 0, 0.105, 0.25], ["Ni", "4c", 0, 0.3251, 0.25], ["Si", "4c", 0, 0.4601, 0.25], ["Si", "4c", 0, 0.7494, 0.25]], "relaxed_in": "r²SCAN", "starting_structure": "a calculated one from the Materials Project"}, "ground_state": {"method": "r²SCAN", "program": "dft", "energy_above_hull_meV_per_atom": 0, "magnetic_order": "none"}, "notes_on_the_results": {"notes": ["The plasma frequency is 5.30 eV along c, 5.21 along a and 3.97 along b, with a root mean square of 4.87. On their own k-mesh, these sums have 0.32 states per eV and atom at the Fermi level.", "The resistivity times λ is 12.4 × 10⁻¹⁶ Ω m² along c, 13.1 along a and 20.5 along b, with a harmonic mean of 14.6.", "The remaining notes are on the crystal's structure and ground state.", "Learned potentials relaxed some other structures of this formula and put them higher, and DFT didn't calculate them, so one may still be lower."]}, "run_times": {"this_property": ["r²SCAN single point with band energies (8 atoms, 360 k-points, bands at 116 k-points): 20 s on 4 vCPUs (AMD EPYC).", "r²SCAN single point with band energies, 4 runs (8 atoms, 360 k-points): from 9 s (bands at 318 k-points) to 16 s (bands at 735 k-points) on 16 vCPUs (AMD EPYC), summing to 53 s.", "BoltzTraP2, band interpolation and Boltzmann transport, 3 runs (8 atoms, 5 bands): from 8 s (116 irreducible k-points) to 11 s (735 irreducible k-points) on 4 vCPUs (AMD EPYC), summing to 28 s.", "Together these used 17 vCPU-minutes."]}}